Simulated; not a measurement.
{"formula": "MnCr2NbO8", "space_group": "Cmmm", "property": "effective masses", "method": {"name": "r²SCAN+U without spin–orbit coupling or phonons, as the bare bands' conductivity masses, averaged over each edge's carriers at 300 K", "program": "The DFT code and BoltzTraP2 26.3.1", "known_error": "We have no test on magnets, whose masses depend strongly on the functional and the U."}, "notes": ["A carrier's mass is the harmonic mean over directions.", "The distance to the next band is the least at one k-point, among the states within 0.1 eV of the edge.", "The masses are averaged over magnetic domains.", "The moments are held in their order, which a real crystal may have lost at 300 K. Another order, even of nearly the same energy, can halve or double a heavy mass.", "Values are capped at 50 mₑ. A heavier mass is only rough, and the interpolation's noise can make it far too light.", "These masses can depend strongly on the U, and with the same U two codes differed by a quarter in one of our tests. Real carriers in such a crystal may hop as small polarons, which are left out.", "The remaining notes are on the crystal's structure and ground state.", "In our tests on oxides, the gap in r²SCAN with a U missed measured ones by 0.5 eV on average, and was about as often too wide as too narrow.", "r²SCAN+U can choose the wrong magnetic order, or give one to a crystal that really has none."], "caution": "Some of these results are doubtful; see the notes after them.", "values": {"electron_mass_mₑ": 2.5, "electron_masses_by_direction_mₑ": {"along c": 0.85, "along b": 48, "along a": "over 50"}, "electron_density_of_states_mass_mₑ": 6.8, "effective_density_of_conduction_states_at_300_K_per_cm3": 4.5e+20, "distance_to_the_next_conduction_band_of_its_spin_eV": 1.04, "hole_mass_mₑ": 2.2, "hole_masses_by_direction_mₑ": {"along c": 0.97, "along a": 5.7, "along b": 6.2}, "hole_density_of_states_mass_mₑ": 5.8, "effective_density_of_valence_states_at_300_K_per_cm3": 3.5e+20, "distance_to_the_next_valence_band_of_its_spin_eV": 0.2}, "structure": {"cell": {"a": 6.383, "b": 6.437, "c": 5.92}, "sites": [["Mn", "2a", 0, 0, 0], ["Cr", "4l", 0, 0.5, 0.2429], ["Nb", "2d", 0, 0, 0.5], ["O", "4g", 0.3017, 0, 0], ["O", "4h", 0.309, 0, 0.5], ["O", "8n", 0, 0.1954, 0.2427]], "relaxed_in": "r²SCAN+U (U = 1.7 eV on Mn and 1 eV on Cr)", "starting_structure": "a calculated one from the Alexandria database"}, "ground_state": {"method": "r²SCAN+U", "program": "dft", "energy_above_hull_meV_per_atom": 37, "magnetic_order": "antiferromagnetic"}, "notes_on_the_results": {"notes": ["Electrons: 0.85 mₑ along c, 48.5 along b and 73 along a, with a harmonic mean of 2.48. Their density-of-states mass, with all bands and valleys, is 6.82 mₑ. At the edge's own wavevector, the next band of its spin lies 1.25 eV higher. Among the states within 0.1 eV of the edge, that vertical distance falls to about 1.04 eV.", "HSE06 puts a band edge in another valley, so the masses may differ from these.", "The gap of these bands, 0.20 eV, is well under HSE06's, 0.96, but HSE06 can overstate the gaps of such compounds, so either may be the nearer.", "The real crystal may be a metal, without these band edges.", "The magnetic cell is twice as large as the crystal's primitive cell. That folds the bands, so the next band can be the same one, brought from another wavevector.", "The remaining notes are on the crystal's structure and ground state.", "In its magnetic order, a distortion strains the crystal by up to 0.2% and shifts atoms by up to 0.04 Å, which is averaged out in the structure that is given."]}, "run_times": {"this_property": ["r²SCAN+U single point with band energies, 7 runs (24 atoms, 384 k-points, spin-polarised): from 42 s (bands at 1 k-point) to 2.2 min (bands at 320 k-points) on 16 vCPUs, summing to 11 min.", "BoltzTraP2, band interpolation and Boltzmann transport (24 atoms, 8 bands, 707 irreducible k-points): 30 s on 4 vCPUs (Intel Xeon).", "Together these used 2.8 vCPU-hours."]}}